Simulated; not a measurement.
{"material": "amorphous SiO₂/largely crystalline HfO₂ with an oxide layer of Y", "family": "dipole layers between amorphous silica and largely crystalline hafnia", "design": {"dopant": "Y", "codopant": null, "share": 50}, "added_cations_1e14_per_cm2": {"Y": 7.26}, "method": "Learned potentials made this structure. NEP89 quenched the two films, and PET-MAD relaxed them, and then, with every mass set to 25 u, melted the middle of the stack at 5000 K, held it at 3200 K for 4.5 ps, cooled it to 1400 K in 9 ps and then to 100 K, and relaxed it. r²SCAN at 500 eV (PAW, Γ point, dipole correction) then relaxed it for up to 12 steps, towards 0.12 eV/Å. Atoms tagged 0 stayed where the potentials put them, and those tagged 2 moved as one body. The undoped stacks' and crystalline oxides' values were calculated beforehand in the DFT code, with the same PAW files. A threshold shift is the vacuum step of a blank, which is the same stack with a layer of HfO₂, less this stack's.", "check_against_measurements": "This method missed its check: for six elements, differences between mean shifts were 0.32 V off, where 0.25 was allowed and predicting no change gives 0.44. That supports a large change's direction, and not its size. The other quantities are unchecked. Measured with Y alone, in other stacks: −0.14 V for 0.1 nm of its oxide, and −0.22 V for 0.7 nm (Zheng et al., IEEE Transactions on Electron Devices, 2022).", "limits": "There is no silicon channel, gate metal or fixed charge, and the layer was put at the interface by hand. The potentials have no explicit long-range electrostatics. PET-MAD's energies favour large dipoles more than r²SCAN's do, so it probably exaggerates differences between layers. The slab's free faces can set its gap. The melt's height is fixed by an assumed volume for each oxide, which the added thickness mostly repeats.", "note": "This is one small glass. Its step scatters from glass to glass by 0.6 to 1.2 V, depending on the layer, so only the mean of many is a prediction. A state's shares are as the DFT code divides it among the atoms, and another division would give other shares.", "zero_of_the_shifts": "The blank only adds HfO₂ to HfO₂, which should shift nothing, yet its vacuum step lies 0.26 ± 0.05 V from that of the stack with no layer, for an unknown cause. So the zero of these shifts is unsure by about that much, and those from the blank were mostly more negative than the measured ones.", "threshold_shift_of_all_cells_V": {"mean": -0.468, "standard_error": 0.07, "cells": 128, "mean_from_the_stack_with_no_layer": -0.203}, "r2SCAN": {"vacuum_step_hafnia_less_silica_eV": -0.119, "slab_gap_eV": 4.051, "highest_filled_state_shares": {"O": 0.95, "Si": 0.0, "Hf": 0.04, "Y": 0.0}, "lowest_empty_state_shares": {"O": 0.67, "Si": 0.17, "Hf": 0.01, "Y": 0.14}, "threshold_shift_V": -1.742, "largest_force_left_eV_per_angstrom": 0.078, "dopants": {"Y": {"effective_coordination_number": 4.68, "oxygen_bond_angstrom": 2.226, "share_of_its_oxygens_on_Si": 0.32, "share_of_its_oxygens_on_Hf": 0.64}}, "Si_O_Si_bridges": 45, "oxygens_on_one_Si": 7, "O_O_bonds": 0}, "structure_from_the_learned_potentials": {"cell_angstrom": [10.5, 10.5, 29.0], "elements": "O O O O Si O Si O O O O O Si O O Si Si Si O Si Si O O O Si O Si O O Si O O O Si O O O O O Si Si O O Si O O O O O Si Si O O O O O O Si Si O Si O O O Si Si O O Si O O Si O Hf Hf O O O O O O O O O O O O Hf O O Hf Hf O O O Hf Hf O O Hf O Hf Hf O Hf Hf Hf Hf O O Hf O Hf O O O O O O O O O O Hf O O O O Hf Hf Hf Hf O O O O Hf O Hf O O Hf O O O O Y O O O O Y O O Y O O Y Y Y O Y O Y", "tags": "01001111001000010100011011110001001000001110110010001011111100011010110121211222221112211222122211121112112111222212111121112122211212222221211111111111111111111111", "positions_angstrom": [[7.958, 3.794, 7.54], [5.924, 8.479, 10.055], [5.118, 6.359, 5.24], [9.864, 5.05, 5.989], [2.812, 9.869, 9.364], [0.717, 3.028, 9.642], [3.631, 3.709, 10.956], [8.732, 0.264, 12.652], [9.252, 0.925, 7.692], [0.346, 1.408, 5.558], [5.107, 4.349, 11.319], [6.62, 9.999, 7.554], [1.799, 3.466, 8.502], [5.679, 4.941, 7.329], [5.818, 0.955, 5.381], [1.231, 8.326, 11.432], [1.825, 1.175, 6.236], [5.519, 8.037, 11.618], [1.164, 7.209, 6.447], [4.845, 2.131, 5.932], [5.746, 4.946, 5.696], [6.533, 3.322, 9.547], [6.919, 2.18, 11.866], [1.703, 10.051, 6.242], [0.604, 1.586, 10.448], [4.284, 6.964, 11.686], [8.027, 6.226, 11.653], [7.669, 4.639, 11.516], [5.318, 7.782, 7.57], [0.31, 5.913, 7.021], [3.46, 8.271, 5.895], [3.791, 2.282, 11.633], [8.858, 8.914, 8.72], [5.643, 9.071, 8.503], [2.608, 9.052, 10.82], [2.117, 8.838, 8.32], [7.311, 4.863, 5.231], [4.976, 3.59, 5.18], [1.847, 2.175, 7.524], [2.095, 8.552, 6.722], [9.477, 7.536, 9.294], [9.202, 6.117, 12.736], [7.84, 0.452, 10.073], [9.296, 1.217, 6.062], [6.835, 7.181, 12.265], [3.187, 3.731, 9.354], [4.357, 10.012, 8.821], [9.771, 6.56, 8.046], [8.383, 6.763, 10.184], [6.4, 3.652, 8.013], [5.002, 7.804, 5.97], [8.697, 2.614, 5.486], [0.252, 7.821, 10.261], [8.28, 0.032, 5.512], [10.373, 0.234, 9.873], [9.42, 2.28, 11.064], [2.59, 4.78, 11.686], [9.01, 0.014, 9.015], [8.221, 1.258, 11.461], [3.839, 8.36, 15.581], [6.719, 10.214, 5.917], [3.318, 1.574, 5.658], [5.481, 2.404, 7.442], [0.193, 0.305, 14.612], [9.902, 9.941, 13.495], [8.514, 4.124, 6.044], [2.22, 0.795, 9.855], [6.064, 8.851, 5.292], [6.512, 3.579, 11.118], [5.186, 9.27, 12.636], [1.253, 4.799, 7.753], [3.086, 6.174, 12.487], [6.276, 2.497, 21.996], [8.791, 9.586, 19.507], [7.741, 2.495, 23.389], [1.926, 2.811, 19.02], [2.367, 5.617, 18.432], [1.023, 5.998, 22.0], [1.023, 9.502, 21.996], [1.026, 2.501, 22.006], [8.999, 9.511, 21.799], [3.787, 7.751, 23.755], [4.624, 4.221, 20.099], [7.607, 4.546, 19.282], [7.666, 0.893, 19.713], [6.593, 4.243, 23.818], [3.75, 9.512, 21.8], [5.14, 9.547, 14.768], [0.646, 9.498, 12.405], [3.785, 4.249, 23.766], [5.163, 7.746, 22.29], [7.746, 5.994, 23.388], [1.822, 1.188, 16.652], [1.348, 7.75, 23.808], [9.001, 2.498, 21.807], [5.157, 0.748, 22.288], [3.896, 6.131, 19.688], [4.998, 9.53, 18.138], [1.13, 1.838, 11.968], [10.407, 0.75, 22.291], [10.158, 0.826, 20.088], [3.703, 9.445, 19.649], [1.103, 0.788, 18.624], [6.598, 7.745, 23.814], [0.849, 4.309, 18.218], [6.215, 0.733, 18.175], [7.746, 9.499, 23.385], [3.717, 2.362, 19.76], [6.61, 8.304, 15.345], [10.032, 2.53, 17.887], [2.495, 5.998, 23.385], [6.273, 9.497, 22.0], [2.494, 2.499, 23.394], [9.033, 4.249, 23.762], [2.264, 9.542, 18.081], [1.341, 0.748, 23.818], [5.569, 0.617, 15.972], [2.517, 7.724, 19.809], [10.194, 6.068, 18.175], [10.118, 4.206, 20.083], [9.032, 0.747, 23.764], [10.195, 7.788, 20.17], [5.019, 6.097, 17.957], [8.893, 6.061, 19.712], [6.59, 0.748, 23.814], [2.514, 0.622, 20.011], [3.783, 0.75, 23.762], [1.345, 4.252, 23.82], [10.41, 7.75, 22.287], [8.643, 2.653, 19.435], [1.007, 7.779, 18.46], [10.409, 4.247, 22.294], [5.043, 0.737, 20.129], [9.0, 6.0, 21.803], [9.037, 7.752, 23.756], [3.753, 5.995, 21.802], [2.494, 9.502, 23.384], [3.75, 2.502, 21.808], [5.158, 4.244, 22.294], [10.335, 9.541, 18.187], [6.274, 5.993, 22.003], [6.297, 4.466, 17.434], [5.007, 7.765, 20.186], [7.785, 7.675, 19.316], [1.456, 7.468, 16.517], [4.547, 2.068, 17.992], [0.115, 2.327, 15.673], [9.338, 8.619, 14.166], [3.374, 0.329, 14.385], [9.902, 3.463, 14.07], [1.48, 4.051, 16.329], [1.948, 9.53, 15.83], [3.317, 5.833, 14.006], [7.61, 9.775, 17.828], [3.884, 2.072, 15.983], [4.797, 4.093, 16.142], [1.729, 7.095, 12.322], [3.144, 5.949, 16.131], [10.359, 3.976, 12.234], [2.871, 0.551, 12.276], [7.394, 5.811, 16.506], [6.389, 7.918, 17.62], [7.204, 2.588, 17.778], [8.139, 6.981, 14.668]]}, "structure_after_r2SCAN": {"cell_angstrom": [10.5, 10.5, 29.0], "elements": "O O O O Si O Si O O O O O Si O O Si Si Si O Si Si O O O Si O Si O O Si O O O Si O O O O O Si Si O O Si O O O O O Si Si O O O O O O Si Si O Si O O O Si Si O O Si O O Si O Hf Hf O O O O O O O O O O O O Hf O O Hf Hf O O O Hf Hf O O Hf O Hf Hf O Hf Hf Hf Hf O O Hf O Hf O O O O O O O O O O Hf O O O O Hf Hf Hf Hf O O O O Hf O Hf O O Hf O O O O Y O O O O Y O O Y O O Y Y Y O Y O Y", "tags": "01001111001000010100011011110001001000001110110010001011111100011010110121211222221112211222122211121112112111222212111121112122211212222221211111111111111111111111", "positions_angstrom": [[7.958, 3.794, 7.54], [6.012, 8.493, 9.996], [5.118, 6.359, 5.24], [9.864, 5.05, 5.989], [2.808, 9.889, 9.341], [0.709, 3.058, 9.63], [3.65, 3.727, 10.897], [8.749, 0.258, 12.586], [9.252, 0.925, 7.692], [0.346, 1.408, 5.558], [5.12, 4.369, 11.283], [6.62, 9.999, 7.554], [1.799, 3.466, 8.502], [5.679, 4.941, 7.329], [5.818, 0.955, 5.381], [1.249, 8.329, 11.382], [1.825, 1.175, 6.236], [5.544, 8.039, 11.518], [1.164, 7.209, 6.447], [4.845, 2.131, 5.932], [5.746, 4.946, 5.696], [6.544, 3.319, 9.541], [6.931, 2.19, 11.857], [1.703, 10.051, 6.242], [0.561, 1.616, 10.442], [4.287, 7.001, 11.442], [8.011, 6.233, 11.597], [7.686, 4.636, 11.504], [5.318, 7.782, 7.57], [0.31, 5.913, 7.021], [3.46, 8.271, 5.895], [3.808, 2.309, 11.577], [8.858, 8.914, 8.72], [5.643, 9.071, 8.503], [2.612, 9.067, 10.776], [2.117, 8.838, 8.32], [7.311, 4.863, 5.231], [4.976, 3.59, 5.18], [1.847, 2.175, 7.524], [2.095, 8.552, 6.722], [9.467, 7.534, 9.284], [9.233, 6.191, 12.62], [7.831, 0.47, 10.043], [9.296, 1.217, 6.062], [6.81, 7.163, 12.186], [3.211, 3.729, 9.296], [4.357, 10.012, 8.821], [9.771, 6.56, 8.046], [8.355, 6.735, 10.116], [6.4, 3.652, 8.013], [5.002, 7.804, 5.97], [8.697, 2.614, 5.486], [0.253, 7.791, 10.237], [8.28, 0.032, 5.512], [10.375, 0.242, 9.856], [9.423, 2.286, 11.007], [2.596, 4.819, 11.56], [9.009, 0.013, 9.013], [8.223, 1.272, 11.428], [3.962, 8.443, 15.341], [6.719, 10.214, 5.917], [3.318, 1.574, 5.658], [5.481, 2.404, 7.442], [0.308, 0.405, 14.43], [9.96, 9.987, 13.417], [8.514, 4.124, 6.044], [2.211, 0.816, 9.798], [6.064, 8.851, 5.292], [6.518, 3.584, 11.112], [5.233, 9.291, 12.492], [1.253, 4.799, 7.753], [3.153, 6.206, 12.324], [6.491, 2.678, 21.625], [8.992, 9.747, 19.17], [7.955, 2.675, 23.018], [2.137, 3.005, 18.658], [2.492, 5.808, 18.126], [1.238, 6.178, 21.628], [1.238, 9.682, 21.625], [1.24, 2.681, 21.635], [9.213, 9.691, 21.427], [4.002, 7.932, 23.384], [4.85, 4.401, 19.689], [7.777, 4.673, 19.049], [7.866, 1.04, 19.398], [6.808, 4.423, 23.447], [3.965, 9.692, 21.428], [5.293, 9.629, 14.586], [0.668, 9.517, 12.316], [4.0, 4.43, 23.394], [5.378, 7.926, 21.918], [7.96, 6.175, 23.016], [2.007, 1.354, 16.349], [1.563, 7.93, 23.437], [9.216, 2.679, 21.436], [5.372, 0.928, 21.917], [4.049, 6.311, 19.347], [5.146, 9.73, 17.751], [1.14, 1.87, 11.932], [10.622, 0.931, 21.92], [10.351, 1.008, 19.745], [3.885, 9.631, 19.293], [1.294, 0.971, 18.299], [6.813, 7.926, 23.443], [1.006, 4.476, 17.869], [6.425, 0.899, 17.845], [7.96, 9.679, 23.014], [3.912, 2.542, 19.398], [6.725, 8.363, 15.164], [10.221, 2.667, 17.582], [2.71, 6.178, 23.014], [6.487, 9.677, 21.628], [2.709, 2.679, 23.022], [9.248, 4.43, 23.391], [2.429, 9.698, 17.778], [1.556, 0.928, 23.446], [5.775, 0.786, 15.65], [2.708, 7.908, 19.49], [10.339, 6.227, 17.809], [10.324, 4.382, 19.728], [9.247, 0.927, 23.392], [10.396, 7.942, 19.811], [5.107, 6.264, 17.601], [9.059, 6.205, 19.36], [6.805, 0.928, 23.443], [2.718, 0.816, 19.664], [3.998, 0.931, 23.39], [1.559, 4.432, 23.449], [10.625, 7.931, 21.915], [8.838, 2.8, 19.149], [1.184, 7.922, 18.148], [10.624, 4.427, 21.923], [5.241, 0.91, 19.758], [9.215, 6.181, 21.431], [9.252, 7.932, 23.384], [3.967, 6.176, 21.431], [2.709, 9.682, 23.012], [3.965, 2.683, 21.436], [5.372, 4.424, 21.922], [10.518, 9.71, 17.835], [6.489, 6.174, 21.632], [6.383, 4.551, 17.236], [5.216, 7.938, 19.771], [7.976, 7.85, 19.063], [1.606, 7.61, 16.208], [4.791, 2.294, 17.648], [0.259, 2.455, 15.421], [9.452, 8.676, 14.13], [3.517, 0.403, 14.198], [9.866, 3.573, 13.892], [1.6, 4.192, 15.987], [2.077, 9.664, 15.578], [3.56, 5.865, 13.79], [7.78, 9.91, 17.522], [4.074, 2.234, 15.654], [4.99, 4.24, 15.84], [1.777, 7.108, 12.268], [3.359, 6.154, 15.887], [10.337, 4.101, 12.089], [2.869, 0.569, 12.181], [7.545, 5.894, 16.39], [6.51, 8.055, 17.459], [7.414, 2.739, 17.485], [8.272, 7.014, 14.611]]}, "run_times": ["melt and quench of 2 cells with the learned potential PET-MAD, 64 runs (164 atoms): 2,638 to 8,267 s each on 4 vCPUs (AMD EPYC, Intel Xeon).", "r²SCAN relaxation, 128 runs (164 atoms): 107 to 719 s each on 16 vCPUs (AMD EPYC, Intel Xeon).", "HSE06 single point, 4 runs (164 atoms): 399 to 619 s each on 16 vCPUs (AMD EPYC, Intel Xeon)."]}